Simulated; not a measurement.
{"formula": "Ac2PH2I", "space_group": "P-3m1", "property": "band gap", "method": {"name": "HSE06, without phonons or spin–orbit coupling, but for the values that name the coupling", "program": "dft", "known_error": "In our tests on 150 semiconductors to which it gave 1 to 4 eV, HSE06 missed the measured gap by 0.3 eV on average, and was up to about 1 eV too narrow in ionic ones."}, "notes": ["The change that spin–orbit coupling makes to the gap is from HSE06 made self-consistent with it."], "structure": {"cell": {"a": 4.328, "c": 8.927}, "sites": [["Ac", "2d", "1/3", "2/3", 0.2062], ["P", "1a", 0, 0, 0], ["H", "2d", "1/3", "2/3", 0.7575], ["I", "1b", 0, 0, 0.5]], "relaxed_in": "r²SCAN", "starting_structure": "a calculated one from the Alexandria database"}, "values": {"band_gap_eV": 2.21, "gap_type": "indirect", "valence_top_at": "Γ", "conduction_bottom_at": "M", "least_direct_gap_eV": 2.44, "least_direct_gap_at": "Γ", "band_gap_with_spin_orbit_eV": 2.19, "least_direct_gap_with_spin_orbit_eV": 2.4}, "ground_state": {"method": "r²SCAN", "program": "dft", "energy_above_hull_meV_per_atom": 0, "band_gap_eV": 1.95, "band_gap_with_spin_orbit_eV": 1.94, "magnetic_order": "none"}, "run_times": {"this_property": ["HSE06 single point with band energies (6 atoms, 81 k-points, bands at 4 k-points): 18 s on 16 vCPUs (Intel Xeon).", "HSE06 single point (6 atoms, 36 k-points): 7 s on 16 vCPUs (AMD EPYC).", "HSE06+SOC single point (6 atoms, 36 k-points): 2.4 min on 16 vCPUs (AMD EPYC).", "Together these used 45 vCPU-minutes."]}}